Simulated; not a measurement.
{"formula": "NaBS2", "space_group": "R-3c", "property": "dielectric response", "method": {"name": "r²SCAN perturbation theory, at 0 K", "program": "dft", "known_error": "In our tests against measurements, in r²SCAN, electronic permittivities of main-group and closed-shell compounds were typically 4% too high (65 crystals), and static ones under 20 were 4% off (85, mostly measured at room temperature)."}, "notes": ["The indices and the reflectance, at normal incidence, hold well below the gap and above the vibrations, and the polarisability is by Clausius and Mossotti's relation. A single permittivity is a mean over directions, and the single index and the reflectance follow from the mean electronic permittivity. The principal indices are listed lowest first, and the birefringence is their spread.", "Tensors have x along a and y in the plane of a and b, and a Born tensor is that of the atom at its site's listed position, with a row for each direction of the field. An element's sites are numbered in the structure's order.", "The listed frequencies are harmonic, at Γ and transverse, with each degenerate set given once. Stability away from Γ wasn't calculated.", "The remaining notes are on the crystal's structure and ground state.", "The gap in r²SCAN is typically 20 to 30% too narrow, by our tests."], "values": {"static_permittivity": 8.76, "electronic_permittivity": 3.86, "ionic_permittivity": 4.91, "refractive_index": 1.96, "principal_refractive_indices": [1.718, 2.075, 2.075], "birefringence": 0.357, "reflectance_below_the_gap": 0.106, "electronic_polarisability_Å3_per_formula_unit": 9.53, "static_permittivity_tensor": [[9.45, 0, 0], [0, 9.45, 0], [0, 0, 7.38]], "electronic_permittivity_tensor": [[4.31, 0, 0], [0, 4.31, 0], [0, 0, 2.95]], "born_charges_e": [{"site": "Na", "mean": 1.25, "tensor": [[1.03, 0, 0], [0, 1.6, 0.07], [0, -0.02, 1.12]]}, {"site": "B", "mean": 1.48, "tensor": [[2.65, 0, 0], [0, 1.57, -0.06], [0, -0.03, 0.2]]}, {"site": "S1", "mean": -1.62, "tensor": [[-2.76, 0, 0], [0, -1.13, 0], [0, 0.09, -0.97]]}, {"site": "S2", "mean": -1.11, "tensor": [[-0.9, 0, 0], [0, -2.06, -0.08], [0, -0.02, -0.36]]}], "infrared_active_frequencies_cm-1": [50, 75, 83, 90, 92, 121, 125, 138, 149, 197, 247, 282, 374, 421, 482, 803, 889, 921], "permittivity_that_each_adds": [0.12, 0.64, 0.03, 0.04, 1.51, 0.3, 0.26, 0.39, 1.2, 0.07, 0.0, 0.0, 0.02, 0.0, 0.0, 0.0, 0.26, 0.05], "other_optical_frequencies_cm-1": [62, 75, 76, 82, 96, 104, 105, 106, 115, 137, 137, 143, 157, 203, 244, 282, 321, 322, 388, 416, 430, 431, 482, 804, 897, 908, 951, 968], "highest_polar_longitudinal_frequency_cm-1": 946}, "structure": {"cell": {"a": 15.09, "c": 7.475}, "sites": [["Na", "18e", 0.4624, 0, 0.25], ["B", "18e", 0.1182, 0, 0.25], ["S", "18e", 0.2354, 0, 0.25], ["S", "18e", 0.8764, 0, 0.25]], "relaxed_in": "r²SCAN", "starting_structure": "a measured one from the Crystallography Open Database"}, "ground_state": {"method": "r²SCAN", "program": "dft", "energy_above_hull_meV_per_atom": 3, "magnetic_order": "none"}, "notes_on_the_results": {"notes": ["Of the 4.91 that the ions add to the mean permittivity, 1.51 comes from the vibration at 92 cm⁻¹ (kinetic energy 76% Na and 21% S), 1.20 from that at 149 cm⁻¹ (79% Na and 20% S) and 0.64 from that at 75 cm⁻¹ (52% S and 42% Na). The lowest vibration that adds 0.1 or more is at 50 cm⁻¹ (67% S and 29% Na), and adds 0.12. The polar vibrations' mean frequency, weighted by what each adds and taken over inverse squares, is 102 cm⁻¹.", "The lowest optical vibration's kinetic energy is 67% S and 29% Na, and the highest one's 86% B and 14% S.", "The structure's symmetry forbids piezoelectricity."]}, "run_times": {"this_property": ["r²SCAN DFPT Γ-point phonons, permittivity and Born charges with their ground state (24 atoms, 32 k-points, further k-points of its own for the field's response): 1.8 min on 16 vCPUs (Intel Xeon)."]}}